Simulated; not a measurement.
{"material": "amorphous La₀.₆Ba₀.₄O₁.₃ on 4H-SiC", "family": "amorphous insulators on GaN and silicon carbide", "design": {"channel": "4H-SiC", "host": "La", "guest": "Ba", "share": 0.4, "nitrogen": 0}, "what": "one cell of amorphous La₀.₆Ba₀.₄O₁.₃", "formula": "Ba16La24O52", "method": "Quenched from the melt with the learned potential PET-MAD, which also gave the vibrations, and relaxed with its cell in r²SCAN (our DFT code). The gap with vibrations is from one snapshot, so its difference from the gap at rest is noisy. A gap is at Γ. It passes over one filled level for every 20 anions, and up to as many empty ones that are spread over fewer than ten atoms. The optical permittivity is from r²SCAN in VASP.", "check_against_measurements": {"summary": "Barriers for holes were compared with 18 photoemission values from three groups, mostly of simple oxides on GaN. A change of insulator within one group's values was 0.63 eV off, against 1.03 eV for predicting no change, but among the metal oxides alone it was hardly better than predicting no change. Barriers for electrons failed the same check (1.6 eV off, no better than no change), and oxynitrides, the interface's own dipole and the other properties are unchecked.", "properties": {"barrier for holes": {"bar": "missed, with an error in a change of 0.63 eV, where 0.5 was allowed and predicting no change gives 1.03", "least_change_taken_as_resolved": "0.65 eV"}}, "failed": {"barrier for electrons": "an error in a change of 1.63 eV, against a bar of 0.50 and 1.60 for predicting no change"}}, "caveats": ["The hybrid's gaps of these glasses can miss those of real films by about 2 eV either way. Silica's is 9.9 eV against a measured 8.9 (Afanas'ev and Stesmans, 2000), and MgO's barriers on GaN are 2.3 eV for holes and 0.1 for electrons, against a measured 1.2 and 2.8 (Supardan and colleagues, 2019)."], "caution": "Some of these results are doubtful; see the notes after them.", "quench_ps": 13.8, "partly_crystallised": false, "density_g_cm3": 5.31, "optical_permittivity_zz": 3.73, "gap_ev": {"r2scan": 2.963, "hse06": 3.882, "dielectric_dependent_pbe0": 4.756, "dielectric_dependent_pbe0_with_vibrations": 4.643}, "cations": {"Ba": {"anions_around": 5.375, "median_bond_angstrom": 2.719}, "La": {"anions_around": 5.417, "median_bond_angstrom": 2.412}}, "largest_force_left_ev_angstrom": 0.058, "structure_from_learned_potential": {"lattice_angstrom": [[12.605, 0.0, 0.0], [0.0, 12.605, 0.0], [0.0, 0.0, 12.605]], "sites_fractional": [["Ba", 0.8373, 0.7787, 0.3308], ["O", 0.9423, 0.47, 0.425], ["O", 0.9382, 0.2137, 0.8956], ["Ba", 0.3013, 0.4557, 0.5613], ["La", 0.3422, 0.6608, 0.3302], ["O", 0.675, 0.1901, 0.1601], ["Ba", 0.3843, 0.3911, 0.2872], ["O", 0.4084, 0.2096, 0.2028], ["O", 0.6745, 0.6007, 0.6444], ["O", 0.9047, 0.0305, 0.7069], ["La", 0.7114, 0.8755, 0.9964], ["Ba", 0.0257, 0.0323, 0.5429], ["La", 0.2604, 0.1964, 0.094], ["O", 0.2507, 0.555, 0.8956], ["La", 0.3321, 0.9791, 0.9161], ["La", 0.5471, 0.5559, 0.0646], ["O", 0.3999, 0.1364, 0.9828], ["La", 0.8095, 0.0929, 0.8478], ["Ba", 0.4945, 0.8179, 0.1528], ["O", 0.7305, 0.4946, 0.9374], ["O", 0.8715, 0.9579, 0.9597], ["La", 0.6881, 0.3372, 0.0569], ["O", 0.7411, 0.9943, 0.4514], ["O", 0.3954, 0.6166, 0.1459], ["O", 0.154, 0.035, 0.9135], ["O", 0.1381, 0.8641, 0.6405], ["O", 0.9929, 0.9153, 0.3016], ["Ba", 0.5295, 0.2146, 0.8353], ["La", 0.0759, 0.5556, 0.8149], ["La", 0.791, 0.4755, 0.3005], ["La", 0.7049, 0.6397, 0.8138], ["La", 0.0988, 0.201, 0.8142], ["O", 0.1101, 0.5298, 0.6296], ["O", 0.7165, 0.2569, 0.8886], ["La", 0.5764, 0.6546, 0.4954], ["O", 0.0303, 0.3685, 0.7617], ["O", 0.5781, 0.8357, 0.5786], ["Ba", 0.0984, 0.6899, 0.5194], ["Ba", 0.8088, 0.0753, 0.2637], ["La", 0.2976, 0.905, 0.5712], ["O", 0.8999, 0.7347, 0.5221], ["O", 0.6786, 0.9371, 0.1673], ["O", 0.3772, 0.3294, 0.7366], ["Ba", 0.7606, 0.1797, 0.5618], ["O", 0.9368, 0.2047, 0.4708], ["O", 0.3255, 0.2719, 0.4394], ["O", 0.4358, 0.0289, 0.4992], ["O", 0.1813, 0.3343, 0.1994], ["O", 0.8798, 0.617, 0.2201], ["La", 0.3349, 0.4003, 0.8956], ["La", 0.3495, 0.1058, 0.35], ["La", 0.1656, 0.8905, 0.2978], ["O", 0.839, 0.3666, 0.6376], ["O", 0.0799, 0.7167, 0.9283], ["O", 0.4671, 0.9905, 0.2608], ["O", 0.1789, 0.7168, 0.2173], ["O", 0.6258, 0.4673, 0.1926], ["Ba", 0.7933, 0.8724, 0.6164], ["La", 0.5363, 0.0877, 0.1196], ["La", 0.8544, 0.3843, 0.8234], ["La", 0.2294, 0.6876, 0.0362], ["La", 0.8432, 0.5635, 0.572], ["O", 0.8731, 0.5913, 0.7646], ["O", 0.2079, 0.0149, 0.4459], ["O", 0.5031, 0.3954, 0.9828], ["O", 0.3288, 0.8353, 0.0252], ["O", 0.1968, 0.2902, 0.9437], ["O", 0.8433, 0.4168, 0.1311], ["O", 0.9729, 0.4861, 0.9518], ["O", 0.5563, 0.9699, 0.9431], ["O", 0.1247, 0.1985, 0.6294], ["Ba", 0.0882, 0.1999, 0.3287], ["Ba", 0.0377, 0.8793, 0.8185], ["Ba", 0.0273, 0.9981, 0.0815], ["La", 0.8577, 0.5859, 0.0413], ["O", 0.3782, 0.9813, 0.7376], ["O", 0.2629, 0.7905, 0.433], ["O", 0.2236, 0.5382, 0.3904], ["O", 0.6721, 0.6961, 0.0214], ["O", 0.7325, 0.5994, 0.4174], ["O", 0.9741, 0.1562, 0.1772], ["Ba", 0.0805, 0.5222, 0.2677], ["Ba", 0.3265, 0.1765, 0.6176], ["O", 0.655, 0.0833, 0.7216], ["Ba", 0.01, 0.3198, 0.064], ["La", 0.0138, 0.3504, 0.5743], ["La", 0.5686, 0.9334, 0.4153], ["La", 0.5596, 0.9333, 0.7402], ["O", 0.208, 0.0559, 0.2097], ["O", 0.4396, 0.547, 0.4508], ["O", 0.5191, 0.7631, 0.349], ["O", 0.7042, 0.8257, 0.804]]}, "structure_after_r2scan": {"lattice_angstrom": [[12.787, -0.278, -0.246], [-0.278, 12.668, -0.328], [-0.246, -0.328, 12.304]], "sites_fractional": [["Ba", 0.8266, 0.8048, 0.325], ["O", 0.9391, 0.4941, 0.4453], ["O", 0.9192, 0.2197, 0.8941], ["Ba", 0.3021, 0.4562, 0.555], ["La", 0.3374, 0.6672, 0.3301], ["O", 0.6745, 0.1827, 0.149], ["Ba", 0.3677, 0.3891, 0.2724], ["O", 0.4046, 0.2029, 0.1899], ["O", 0.6694, 0.5921, 0.6448], ["O", 0.898, 0.0534, 0.7044], ["La", 0.7303, 0.8645, 0.0058], ["Ba", 0.019, 0.0326, 0.5341], ["La", 0.2503, 0.1778, 0.0711], ["O", 0.26, 0.5484, 0.8901], ["La", 0.2841, 0.9641, 0.8762], ["La", 0.5476, 0.5519, 0.0849], ["O", 0.3875, 0.113, 0.9605], ["La", 0.7928, 0.0866, 0.8608], ["Ba", 0.5072, 0.8184, 0.1457], ["O", 0.7216, 0.483, 0.9472], ["O", 0.8803, 0.943, 0.9448], ["La", 0.6835, 0.336, 0.06], ["O", 0.7449, 0.9815, 0.4557], ["O", 0.395, 0.6243, 0.1447], ["O", 0.1414, 0.0554, 0.9422], ["O", 0.1732, 0.9527, 0.6968], ["O", 0.9966, 0.9206, 0.324], ["Ba", 0.5158, 0.1871, 0.8116], ["La", 0.0842, 0.5489, 0.8209], ["La", 0.8049, 0.5009, 0.3064], ["La", 0.6856, 0.622, 0.8263], ["La", 0.0704, 0.1886, 0.8044], ["O", 0.1159, 0.5202, 0.6314], ["O", 0.6987, 0.2491, 0.8788], ["La", 0.5793, 0.6554, 0.4915], ["O", 0.0104, 0.3708, 0.7682], ["O", 0.5692, 0.8282, 0.5832], ["Ba", 0.0866, 0.6551, 0.4995], ["Ba", 0.8122, 0.0948, 0.2711], ["La", 0.3016, 0.9212, 0.5733], ["O", 0.933, 0.7443, 0.6098], ["O", 0.7204, 0.9049, 0.1878], ["O", 0.3825, 0.332, 0.7286], ["Ba", 0.7651, 0.1618, 0.5729], ["O", 0.9266, 0.1995, 0.4563], ["O", 0.3136, 0.2717, 0.4288], ["O", 0.4339, 0.0337, 0.4953], ["O", 0.186, 0.3236, 0.185], ["O", 0.891, 0.6345, 0.2203], ["La", 0.3361, 0.3916, 0.8935], ["La", 0.3559, 0.1046, 0.3387], ["La", 0.1623, 0.8901, 0.3034], ["O", 0.8251, 0.3692, 0.6311], ["O", 0.1223, 0.7366, 0.8899], ["O", 0.4848, 0.9953, 0.2551], ["O", 0.1886, 0.7237, 0.2015], ["O", 0.6396, 0.4698, 0.2091], ["Ba", 0.7803, 0.8718, 0.6284], ["La", 0.5245, 0.0899, 0.1015], ["La", 0.835, 0.3746, 0.8157], ["La", 0.2511, 0.6968, 0.0174], ["La", 0.8419, 0.5774, 0.5957], ["O", 0.863, 0.5756, 0.8034], ["O", 0.2101, 0.0217, 0.4496], ["O", 0.4963, 0.3917, 0.0006], ["O", 0.3592, 0.839, 0.9869], ["O", 0.1929, 0.2821, 0.9221], ["O", 0.8512, 0.4187, 0.1312], ["O", 0.0251, 0.5215, 0.0045], ["O", 0.6145, 0.9876, 0.949], ["O", 0.1103, 0.2131, 0.6199], ["Ba", 0.1026, 0.205, 0.3316], ["Ba", 0.0117, 0.8587, 0.7912], ["Ba", 0.0236, 0.9844, 0.0885], ["La", 0.8665, 0.5763, 0.0378], ["O", 0.3996, 0.9938, 0.7386], ["O", 0.2448, 0.7885, 0.4435], ["O", 0.2162, 0.5376, 0.3756], ["O", 0.6521, 0.6905, 0.0174], ["O", 0.7495, 0.6354, 0.4312], ["O", 0.977, 0.1506, 0.1749], ["Ba", 0.0869, 0.5392, 0.2209], ["Ba", 0.3011, 0.1808, 0.611], ["O", 0.6577, 0.0485, 0.7178], ["Ba", 0.0095, 0.3128, 0.0625], ["La", 0.999, 0.3545, 0.5728], ["La", 0.5655, 0.9351, 0.4248], ["La", 0.5564, 0.9108, 0.7646], ["O", 0.2098, 0.0496, 0.2109], ["O", 0.434, 0.5537, 0.4446], ["O", 0.5115, 0.7661, 0.348], ["O", 0.7002, 0.8029, 0.8118]]}, "notes_on_the_results": {"known_limit": "Against 12 measured cases on GaN and SiC, ten of this method's conduction edges were within about 0.8 eV, as often high as low. MgO's was about 3 eV too low, and that of an oxide of Al and Ti 1.5 eV too high. So a change in the barrier for electrons between insulators was no better than predicting none. "}, "run_times": ["r²SCAN and HSE06 on the channel's crystal in our DFT code (8 atoms): 8 s on 16 vCPUs (Intel Xeon).", "melt, quench and vibrations of the glass with PET-MAD, 6 runs (92 atoms): 1,150 to 1,596 s each on 4 vCPUs (AMD EPYC).", "r²SCAN relaxation of the glass in our DFT code, 6 runs (92 atoms): 134 to 683 s each on 16 vCPUs (AMD EPYC, Intel Xeon).", "levels of the glass in our DFT code, once with HSE06 and twice with dielectric-dependent PBE0, 6 runs (92 atoms): 277 to 799 s each on 16 vCPUs (AMD EPYC, Intel Xeon).", "melt and quench of the insulator on the channel with PET-MAD, 10 runs (265 atoms): 785 to 1,496 s each on 16 vCPUs (AMD EPYC, Intel Xeon).", "r²SCAN relaxation of the stack in our DFT code, 10 runs (361 atoms): 229 to 478 s each on 16 vCPUs (AMD EPYC, Intel Xeon)."]}